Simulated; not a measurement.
{"formula": "B4C", "space_group": "R-3m", "property": "relaxed structure and ground state", "method": {"name": "PBE", "program": "VASP 6.6.1", "in_general": "The crystal is relaxed with density functional theory in VASP, a plane-wave PAW code, using PBE, a GGA functional, with spin. DFT starts from a learned potential's guess (PET-MAD or PET-OMat) where that lies near the starting structure, and from the starting structure too where the guess goes far. A few collinear magnetic orders are tried wherever a moment survives, and the relaxation keeps the starting symmetry unless such an order lowers it. All this is at 0 K, for perfectly ordered crystals, without zero-point energy, spin–orbit coupling, a Hubbard U or long-range dispersion forces. VASP gives the energies, forces and stresses, and our own optimiser moves the atoms and the cell, with the stress corrected for the finite cutoff.", "caveats": ["This is the ideal B₁₂(CCC) structure that was first published. Real boron carbide has mostly B₁₁C icosahedra and C–B–C chains, and a model of that is calculated apart."]}, "structure": {"cell": {"a": 5.642, "c": 12.107}, "sites": [["B", "18h", 0.1079, 0.8921, 0.3861], ["B", "18h", 0.1659, 0.8341, 0.1405], ["C", "3a", 0, 0, 0], ["C", "6c", 0, 0, 0.1101]], "relaxed_in": "PBE", "starting_structure": "a calculated one from the Materials Project", "before_relaxation": {"space_group": "R-3m", "cell": {"a": 5.634, "c": 12.077}, "sites": [["B", "18h", 0.108, 0.892, 0.3861], ["B", "18h", 0.1659, 0.8341, 0.1405], ["C", "3a", 0, 0, 0], ["C", "6c", 0, 0, 0.1099]]}}, "values": {"volume_Å3_per_atom": 7.42, "density_g_per_cm3": 2.47, "formation_energy_eV_per_atom": -0.029, "band_gap_eV": 1.52, "least_direct_gap_eV": 1.55, "magnetic_order": "none"}, "notes_on_the_results": {"notes": ["Relaxed B₄C: space group R-3m, 15 atoms in the primitive cell, 7.42 Å³ per atom, 2.47 g/cm³", "Neighbours: B1 has 6 B (1 at 1.72, 3 at 1.79 and 2 at 1.83 Å). B2 has 1 C at 1.66 Å and 5 B (2 at 1.75 and 3 at 1.79 Å). C1 has 2 C at 1.33 Å (180° apart). C2 has 1 C at 1.33 Å and 3 B at 1.66 Å.", "Formation energy: −0.029 eV per atom, from α-rhombohedral B (space group R-3m) and graphite (space group P6_3/mmc).", "Magnetism: no moments survive from a start with parallel spins.", "Band gap (PBE): 1.52 eV, indirect, from a point near k = (0.33, 0, 0.29) to a point near k = (0.54, 0, 0.17). At their nearest, the two edges' k-points lie 0.28 Å⁻¹ apart. The least direct gap is 1.55 eV, at the zone-boundary point k = (0.5, 0, 0.5). Here k is in the reciprocal axes of the conventional cell."]}, "run_times": {"this_calculation": ["The learned potential PET-MAD, first guess at the structure, which DFT may not use (15 atoms): 11 s on 4 vCPUs (AMD EPYC).", "VASP, PBE single point, 2 runs (15 atoms): 12 s (50 k-points, spin-polarised, light settings) and 13 s (243 k-points) on 32 vCPUs (AMD EPYC).", "The learned potential PET-OMat, finite-difference Hessian to precondition DFT's relaxation (15 atoms): 10 s on 4 vCPUs (AMD EPYC).", "VASP, PBE relaxation (15 atoms, 50 k-points, 2 steps): 15 s on 32 vCPUs (AMD EPYC).", "VASP, PBE single point with band energies (15 atoms, 80 k-points, bands at 109 k-points): 21 s on 32 vCPUs (AMD EPYC).", "Together these used 34 vCPU-minutes."]}}